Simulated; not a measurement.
{"fragment": "CHCHCC", "formula": "C4H2", "face": "CoSi₂(110)", "about": "Part of a network of reactions for the thermal atomic layer deposition of CoSi2 on itself. The slab was cut from the crystal at rev-vdW-DF2's lattice (a = 5.349 Å), and is 7.6 Å thick, with its lowest 60% of atoms held and Co and Si outermost. In rev-vdW-DF2 its surface energy is 16% above that of the lowest face that was tried, (111), at chemical potentials midway between those of the film's equilibria with its two neighbouring solids. In rev-vdW-DF2's tests of this slab with Cl, CO and an adatom, a finer k-mesh than the energies' moved an energy of adsorption by up to 0.03 eV (1.8%), a wider cell (where the site was the same) by 0.02 eV (1.3%), and more held layers by 0.03 eV (1.8%), where the percentages are of those energies' mean size.", "method": "Plane-wave PAW DFT. rev-vdW-DF2 made the structures and vibrations, from starts that learned potentials proposed, and r²SCAN+rVV10, optB88-vdW and RPBE are single points on those structures. optB88-vdW is close kin to rev-vdW-DF2, so their agreement shows little, and RPBE has no dispersion, so it binds large fragments too weakly. A star marks what is adsorbed. Each fragment is alone in its cell on a clean face, where a film that grows is crowded and rough. Energies are electronic, with no zero-point energy unless they say so. The slab is Co30Si60, with its lowest 54 atoms held, in a cell of 1.21 nm² by 25 Å, with a dipole correction. Its k-mesh is 2×2 shifted for structures and 3×3 shifted for energies, which are extrapolated from a Gaussian smearing of 0.2 eV. Each energy had a search for lower electronic states. rev-vdW-DF2's also tested for a magnet, and the other methods have spin only where it found one. Free molecules and solids were relaxed in rev-vdW-DF2 too, in cells and meshes of their own, and each method has one cutoff for them and the slab. Atoms count as bonded within 1.22 times the sum of their covalent radii plus 0.1 Å, and hollows of different stacking aren't told apart. Wavenumbers are with the slab held still, so by the reduced mass the stretch of a bond to one of its atoms is too low, by up to about half where that atom is much the lighter.", "search": "The learned potential PET-MAD relaxed 112 starts, which were made by docking it at random sites. It then tried 64 changes to the lowest. Another learned potential relaxed 144 more starts. DFT relaxed 5 of the proposed structures.", "known_errors": ["Against 9 binding energies of H, O and small molecules on Ru, Rh and Ir, derived from measurements, the mean absolute error was 0.33 eV (29% of the mean size) in rev-vdW-DF2, 0.49 (43%) in r²SCAN+rVV10, 0.33 (29%) in optB88-vdW and 0.29 (25%) in RPBE. In rev-vdW-DF2, all of them were too strong. RPBE's error is mostly that of NH₃ and two alkanes, which it binds too weakly or not at all. In rev-vdW-DF2, 7 differences between them of over 0.2 eV (0.61 on average) were 25% off, and 100% had the right sign. So rev-vdW-DF2 missed our pass mark (0.2 eV and 25%, with differences under 50% off and 85% right in sign). Trends between faces are barely tested. No measured case had a halogen, a precursor or a large ligand, or was on Mo or a compound.", "A random 75 early fragments were searched again, about three times as hard and from another seed. In rev-vdW-DF2 that found a state over 0.1 eV lower (3% of a mean formation energy) in 6 of them, by at most 0.8 eV. The larger ones among them had had about 50 to 65 starts on PET-MAD, where later ones have 112."], "first_starts_that_became_something_else_on_PET-MAD": {"cyclo[C(C)CHCH]*": 3, "cyclo[CCCHCH]*": 1}, "formation_energy_eV": {"reaction": "4 CH4(g) → CHCHCC* + 7 H2(g)", "rev-vdW-DF2": 5.44, "r²SCAN+rVV10": 5.92, "optB88-vdW": 5.47, "RPBE": 6.71, "range": "1.27 eV, 22% of their mean size (0.48 eV without RPBE)", "signs": "agree"}, "in_rev-vdW-DF2": {"bonded": "C to 1 Co and 2 Si; C to 1 Si; C to 1 Co; C to 1 Co and 1 Si", "bonds_to_the_slab_Å": {"C1–Si(s)": [1.88, 2.31], "C1–Co(s)": [1.91], "C2–Si(s)": [1.93], "C3–Co(s)": [2.24], "C5–Si(s)": [1.87], "C5–Co(s)": [2.01]}, "own_bonds_Å": {"C1–C2": 1.35, "C2–C3": 1.47, "C3–H4": 1.1, "C3–C5": 1.43, "C5–H6": 1.09}, "bader_charge_e": -2.38, "bader_charges_e": {"C1": -0.92, "C2": -0.62, "C3": -0.12, "H4": 0.06, "C5": -0.83, "H6": 0.06}, "work_function_eV": {"clean": 5.09, "with_it": 4.87}, "d_band_centre_of_the_bonded_atoms_when_clean_eV": -1.17, "largest_move_of_a_slab_atom_Å": 0.26, "poses_and_their_eV_above_it_on_the_structures_mesh": [["C to 1 Co and 2 Si; C to 1 Si; C to 1 Co; C to 1 Co and 1 Si", 0.0], ["C to 2 Si; C to 1 Co and 1 Si (×2); C to 1 Co", 0.26], ["C to 1 Co and 2 Si; C to 1 Co; C to 2 Si", 0.28], ["C to 1 Co and 1 Si; C to 1 Co; C to 1 Si", 0.29], ["C to 1 Co and 1 Si (×2)", 0.44]], "structure_Å": "C1 0.00 0.00 0.95; C2 0.61 1.15 1.30; C3 1.99 1.36 1.73; H4 2.15 2.10 2.53; C5 2.96 0.32 1.56; H6 3.72 0.18 2.33; Co(s) -1.65 -0.11 0.01; Si(s) 0.39 -1.61 0.07; Si(s) -0.64 2.07 0.14; Co(s) 3.53 1.60 0.12; Si(s) 3.04 -0.81 0.08"}, "run_times": ["a search for a fragment's poses with the learned potential PET-MAD (96 atoms): 836 s on 16 vCPUs (AMD EPYC).", "relaxations with a learned potential, and not DFT (96 atoms): 24 s on one shared H100.", "rev-vdW-DF2 relaxation of a slab, 6 runs (90 to 96 atoms): 25 to 204 s each on 16 vCPUs (AMD EPYC, Intel Xeon).", "rev-vdW-DF2 single point on a slab, with a search for lower electronic states, 3 runs (90 to 96 atoms): 59 to 526 s each on 16 vCPUs (AMD EPYC, Intel Xeon).", "r²SCAN+rVV10 single point on a slab, with a search for lower electronic states, 2 runs (90 to 96 atoms): 132 to 421 s each on 16 vCPUs (AMD EPYC, Intel Xeon).", "optB88-vdW single point on a slab, with a search for lower electronic states, 2 runs (90 to 96 atoms): 115 to 154 s each on 16 vCPUs (Intel Xeon).", "RPBE single point on a slab, with a search for lower electronic states, 2 runs (90 to 96 atoms): 38 to 156 s each on 16 vCPUs (AMD EPYC, Intel Xeon).", "rev-vdW-DF2 force constants of an adsorbate by finite differences in the DFT code (96 atoms): 1,004 s on 16 vCPUs (Intel Xeon)."]}